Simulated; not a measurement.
{"formula": "Ru", "space_group": "P6_3/mmc", "property": "relaxed structure and ground state", "method": {"name": "OFR2", "program": "VASP 6.6.1", "in_general": "The crystal is relaxed with density functional theory in VASP, a plane-wave PAW code, using OFR2, a meta-GGA functional that takes the density's Laplacian in place of the orbitals' kinetic energy, with spin. DFT starts from a learned potential's guess (PET-MAD or PET-OMat) where that lies near the starting structure, and from the starting structure too where the guess goes far. A few collinear magnetic orders are tried wherever a moment survives, and the relaxation keeps the starting symmetry unless such an order lowers it. All this is at 0 K, for perfectly ordered crystals, without zero-point energy, spin–orbit coupling, a Hubbard U or long-range dispersion forces. VASP gives the energies, forces and stresses, and our own optimiser moves the atoms and the cell, with the stress corrected for the finite cutoff. In our tests 14 of 17 magnets with up to four atoms gave a result, for 4 to 38 core-hours each, and most larger ones hadn't after three hours on 16 CPUs. Its stress missed its energy's slope by enough to move the volumes of elemental H, Mn and Fe by 4 to 5%, and its forces on Zr were noisy by up to 0.08 eV/Å. Two elements that it doesn't take here converged in it to energies that seem too low by over 0.1 eV per atom, and a compound could do the same."}, "structure": {"cell": {"a": 2.696, "c": 4.251}, "sites": [["Ru", "2c", "1/3", "2/3", 0.25]], "relaxed_in": "OFR2", "starting_structure": "a measured one from the Crystallography Open Database", "before_relaxation": {"space_group": "P6_3/mmc", "cell": {"a": 2.706, "c": 4.282}, "sites": [["Ru", "2c", "1/3", "2/3", 0.25]]}}, "values": {"volume_Å3_per_atom": 13.38, "density_g_per_cm3": 12.54, "formation_energy_eV_per_atom": 0.0, "band_gap_eV": 0.0, "magnetic_order": "none"}, "measured": ["Measured at an unlisted temperature: a = 2.706 Å and c = 4.282 Å (Zapiski Vserossijskogo Mineralogicheskogo Obshchestva 127, 41, 1998; COD 9017842). The relaxed volume is 1.5% smaller."], "notes_on_the_results": {"notes": ["Relaxed Ru: space group P6_3/mmc, 2 atoms in the primitive cell, 13.38 Å³ per atom, 12.54 g/cm³", "Neighbours: Ru has 12 Ru (6 at 2.63 and 6 at 2.70 Å) [anticuboctahedron].", "Formation energy: 0.000 eV per atom, from hcp Ru (space group P6_3/mmc).", "Magnetism: no moments. No lower state came from starting with parallel or opposed spins.", "Band gap (OFR2): none, so it is a metal. The density of states at the Fermi level, averaged over about 0.1 eV, is 0.79 per eV per atom."]}, "run_times": {"this_calculation": ["VASP, OFR2 single point, 6 runs (light settings): from 34 s (2 atoms, 245 k-points, spin-polarised) to 2.9 min (4 atoms, 882 k-points, spin-polarised) on 4 vCPUs (AMD EPYC), summing to 8.9 min.", "The learned potential PET-OMat, finite-difference Hessian to precondition DFT's relaxation, 2 runs (2 atoms): 11 to 13 s each on 4 vCPUs (AMD EPYC).", "VASP, OFR2 relaxation (2 atoms, 2,250 k-points, 3 steps): 90 s on 4 vCPUs (AMD EPYC).", "VASP, OFR2 relaxation (2 atoms, 5,200 k-points, 3 steps): 2.0 min on 16 vCPUs (AMD EPYC).", "VASP, OFR2 single point with band energies (2 atoms, 2,025 k-points, bands at 304 k-points): 81 s on 4 vCPUs (AMD EPYC).", "Together these used 80 vCPU-minutes."]}}